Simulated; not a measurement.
{"series": "On β-ZrF₄(100) with one added ZrF₄ unit, one Zr atom takes one hfac after another", "what_changes": "their number", "about": "These values are gathered from the members' own records, and the series may have further members that aren't given here. A pair of members is compared in the methods that have both. The methods disagree on it if two put it in opposite orders, each by more than any stated margin, and it's otherwise too close to tell if one is within that margin. Signs are counted likewise. A percentage is null where the mean size is within the margin. Agreement between methods doesn't show that they're right.", "quantities": [{"quantity": "the energy to take up the last ligand from its acid, in eV", "methods_and_checks": ["A model of a step in thermal atomic layer etching. Materials and reagents are varied systematically, so this pair needn't be a known or workable etch. Each value is the energy of its equation's right side less the left, so a large positive one is a very unfavourable step. What isn't in square brackets is a gas. Each gas is the one written molecule, though some would condense or form dimers, as those of Al and Ga do strongly. Plane-wave PAW DFT, with no zero-point terms. Learned potentials proposed the structures, r²SCAN+rVV10 converged them, and any other method is a single point on those. RPBE has no dispersion term, so can put a state that dispersion binds, as it does a large adsorbed molecule, far too high. This sort missed our check against the temperatures at which chlorosilanes and TiCl₄ begin to etch fluoride powders, which tests only an order. Over 17 cases, the energy of an atom's whole removal from one flat face in r²SCAN+rVV10 put 28 of 38 like pairs (74%) in the measured order, where the mark was 75% and chance gives 50%. Those cases rest on seven slabs, and no other ligand or sort of surface was tested. With two or more ligands on the atom, one search alone can miss a far lower form. "], "members": [{"member": "1", "note": "[surface] + Hhfac → [Zr with 1 hfac] + HF. It starts from a rebuilt surface, 0.06 eV below the prepared one in r²SCAN+rVV10, in which the Zr atom has 6 F as neighbours. HSE06-D3(BJ), rev-vdW-DF2 and above all RPBE put the prepared surface below the rebuilt one, which shifts their values wherever only one side is rebuilt. hfac is hexafluoroacetylacetonate."}, {"member": "2", "note": "[Zr with 1 hfac] + Hhfac → [Zr with 2 hfac] + HF. It starts from a rebuilt surface, 0.06 eV below the prepared one in r²SCAN+rVV10, in which the Zr atom has 6 F as neighbours. HSE06-D3(BJ), rev-vdW-DF2 and above all RPBE put the prepared surface below the rebuilt one, which shifts their values wherever only one side is rebuilt. With 2 hfac, 1 of the surface's own F has gone to a new site, and that state's energy includes this, on which the methods can differ much. hfac is hexafluoroacetylacetonate.", "r²SCAN+rVV10": -0.55, "HSE06-D3(BJ)": -0.48, "rev-vdW-DF2": -0.38, "ωB97M-V": -0.59}, {"member": "3", "note": "[Zr with 2 hfac] + Hhfac → [Zr with 3 hfac] + HF. It starts from a rebuilt surface, 0.06 eV below the prepared one in r²SCAN+rVV10, in which the Zr atom has 6 F as neighbours. HSE06-D3(BJ), rev-vdW-DF2 and above all RPBE put the prepared surface below the rebuilt one, which shifts their values wherever only one side is rebuilt. With 2 hfac, 1 of the surface's own F has gone to a new site, and that state's energy includes this, on which the methods can differ much. With 3 hfac, 1 of the surface's own F has gone to a new site, and that state's energy includes this, on which the methods can differ much. hfac is hexafluoroacetylacetonate. Its own record lists a doubt.", "r²SCAN+rVV10": -0.17, "HSE06-D3(BJ)": 0.18, "rev-vdW-DF2": 0.11, "RPBE": 1.51, "ωB97M-V": -0.21}, {"member": "4", "note": "[Zr with 3 hfac] + Hhfac → [Zr with 4 hfac] + HF. It starts from a rebuilt surface, 0.06 eV below the prepared one in r²SCAN+rVV10, in which the Zr atom has 6 F as neighbours. HSE06-D3(BJ), rev-vdW-DF2 and above all RPBE put the prepared surface below the rebuilt one, which shifts their values wherever only one side is rebuilt. With 3 hfac, 1 of the surface's own F has gone to a new site, and that state's energy includes this, on which the methods can differ much. hfac is hexafluoroacetylacetonate. Its own record lists a doubt.", "r²SCAN+rVV10": 0.43, "HSE06-D3(BJ)": 0.7, "rev-vdW-DF2": 0.66, "RPBE": 1.89, "ωB97M-V": 0.42}]}, {"quantity": "the energy for the atom to leave with its ligands, in eV", "methods_and_checks": ["A model of a step in thermal atomic layer etching. Materials and reagents are varied systematically, so this pair needn't be a known or workable etch. Each value is the energy of its equation's right side less the left, so a large positive one is a very unfavourable step. What isn't in square brackets is a gas. Each gas is the one written molecule, though some would condense or form dimers, as those of Al and Ga do strongly. Plane-wave PAW DFT, with no zero-point terms. Learned potentials proposed the structures, r²SCAN+rVV10 converged them, and any other method is a single point on those. RPBE has no dispersion term, so can put a state that dispersion binds, as it does a large adsorbed molecule, far too high. This sort missed our check against the temperatures at which chlorosilanes and TiCl₄ begin to etch fluoride powders, which tests only an order. Over 17 cases, the energy of an atom's whole removal from one flat face in r²SCAN+rVV10 put 28 of 38 like pairs (74%) in the measured order, where the mark was 75% and chance gives 50%. Those cases rest on seven slabs, and no other ligand or sort of surface was tested. With two or more ligands on the atom, one search alone can miss a far lower form. "], "members": [{"member": "1", "note": "[Zr with 1 hfac] → [vacancy] + ZrF₃(hfac). It starts from a rebuilt surface, 0.06 eV below the prepared one in r²SCAN+rVV10, in which the Zr atom has 6 F as neighbours. HSE06-D3(BJ), rev-vdW-DF2 and above all RPBE put the prepared surface below the rebuilt one, which shifts their values wherever only one side is rebuilt.", "r²SCAN+rVV10": 2.51, "HSE06-D3(BJ)": 2.09, "rev-vdW-DF2": 1.73, "RPBE": -0.26, "ωB97M-V": 2.52}, {"member": "2", "note": "[Zr with 2 hfac] → [vacancy] + ZrF₂(hfac)₂. It starts from a rebuilt surface, 0.06 eV below the prepared one in r²SCAN+rVV10, in which the Zr atom has 6 F as neighbours. HSE06-D3(BJ), rev-vdW-DF2 and above all RPBE put the prepared surface below the rebuilt one, which shifts their values wherever only one side is rebuilt. With 2 hfac, 1 of the surface's own F has gone to a new site, and that state's energy includes this, on which the methods can differ much.", "r²SCAN+rVV10": 2.73, "HSE06-D3(BJ)": 2.28, "rev-vdW-DF2": 1.88, "ωB97M-V": 2.72}, {"member": "3", "note": "[Zr with 3 hfac] → [vacancy] + ZrF(hfac)₃. It starts from a rebuilt surface, 0.06 eV below the prepared one in r²SCAN+rVV10, in which the Zr atom has 6 F as neighbours. HSE06-D3(BJ), rev-vdW-DF2 and above all RPBE put the prepared surface below the rebuilt one, which shifts their values wherever only one side is rebuilt. With 3 hfac, 1 of the surface's own F has gone to a new site, and that state's energy includes this, on which the methods can differ much. Its own record lists a doubt.", "r²SCAN+rVV10": 2.8, "HSE06-D3(BJ)": 2.08, "rev-vdW-DF2": 1.78, "RPBE": -1.57, "ωB97M-V": 2.81}, {"member": "4", "note": "[Zr with 4 hfac] → [vacancy] + Zr(hfac)₄. It starts from a rebuilt surface, 0.06 eV below the prepared one in r²SCAN+rVV10, in which the Zr atom has 6 F as neighbours. HSE06-D3(BJ), rev-vdW-DF2 and above all RPBE put the prepared surface below the rebuilt one, which shifts their values wherever only one side is rebuilt. Its own record lists a doubt.", "r²SCAN+rVV10": 2.28, "HSE06-D3(BJ)": 1.36, "rev-vdW-DF2": 1.12, "RPBE": -2.95, "ωB97M-V": 2.24}]}, {"quantity": "the energy of the whole removal from this site, in eV", "methods_and_checks": ["A model of a step in thermal atomic layer etching. Materials and reagents are varied systematically, so this pair needn't be a known or workable etch. Each value is the energy of its equation's right side less the left, so a large positive one is a very unfavourable step. What isn't in square brackets is a gas. Each gas is the one written molecule, though some would condense or form dimers, as those of Al and Ga do strongly. Plane-wave PAW DFT, with no zero-point terms. Learned potentials proposed the structures, r²SCAN+rVV10 converged them, and any other method is a single point on those. RPBE has no dispersion term, so can put a state that dispersion binds, as it does a large adsorbed molecule, far too high. This sort missed our check against the temperatures at which chlorosilanes and TiCl₄ begin to etch fluoride powders, which tests only an order. Over 17 cases, the energy of an atom's whole removal from one flat face in r²SCAN+rVV10 put 28 of 38 like pairs (74%) in the measured order, where the mark was 75% and chance gives 50%. Those cases rest on seven slabs, and no other ligand or sort of surface was tested. With two or more ligands on the atom, one search alone can miss a far lower form. "], "members": [{"member": "1", "note": "[surface] + Hhfac → [vacancy] + ZrF₃(hfac) + HF. It starts from a rebuilt surface, 0.06 eV below the prepared one in r²SCAN+rVV10, in which the Zr atom has 6 F as neighbours. HSE06-D3(BJ), rev-vdW-DF2 and above all RPBE put the prepared surface below the rebuilt one, which shifts their values wherever only one side is rebuilt.", "r²SCAN+rVV10": 2.01, "HSE06-D3(BJ)": 1.47, "ωB97M-V": 2.0}, {"member": "2", "note": "[surface] + 2 Hhfac → [vacancy] + ZrF₂(hfac)₂ + 2 HF. It starts from a rebuilt surface, 0.06 eV below the prepared one in r²SCAN+rVV10, in which the Zr atom has 6 F as neighbours. HSE06-D3(BJ), rev-vdW-DF2 and above all RPBE put the prepared surface below the rebuilt one, which shifts their values wherever only one side is rebuilt.", "r²SCAN+rVV10": 1.68, "HSE06-D3(BJ)": 1.19, "rev-vdW-DF2": 1.0, "ωB97M-V": 1.6}, {"member": "3", "note": "[surface] + 3 Hhfac → [vacancy] + ZrF(hfac)₃ + 3 HF. It starts from a rebuilt surface, 0.06 eV below the prepared one in r²SCAN+rVV10, in which the Zr atom has 6 F as neighbours. HSE06-D3(BJ), rev-vdW-DF2 and above all RPBE put the prepared surface below the rebuilt one, which shifts their values wherever only one side is rebuilt. Its own record lists a doubt.", "r²SCAN+rVV10": 1.59, "HSE06-D3(BJ)": 1.16, "RPBE": 0.02, "ωB97M-V": 1.48}, {"member": "4", "note": "[surface] + 4 Hhfac → [vacancy] + Zr(hfac)₄ + 4 HF. It starts from a rebuilt surface, 0.06 eV below the prepared one in r²SCAN+rVV10, in which the Zr atom has 6 F as neighbours. HSE06-D3(BJ), rev-vdW-DF2 and above all RPBE put the prepared surface below the rebuilt one, which shifts their values wherever only one side is rebuilt. Its own record lists a doubt.", "r²SCAN+rVV10": 1.49, "HSE06-D3(BJ)": 1.13, "ωB97M-V": 1.32}]}, {"quantity": "the energy of the whole removal from the bulk crystal, in eV", "methods_and_checks": ["A model of a step in thermal atomic layer etching. Materials and reagents are varied systematically, so this pair needn't be a known or workable etch. Each value is the energy of its equation's right side less the left, so a large positive one is a very unfavourable step. What isn't in square brackets is a gas. Each gas is the one written molecule, though some would condense or form dimers, as those of Al and Ga do strongly. Plane-wave PAW DFT, with no zero-point terms. Learned potentials proposed the structures, r²SCAN+rVV10 converged them, and any other method is a single point on those. RPBE has no dispersion term, so can put a state that dispersion binds, as it does a large adsorbed molecule, far too high. This sort missed our check against the temperatures at which chlorosilanes and TiCl₄ begin to etch fluoride powders, which tests only an order. Over 17 cases, the energy of an atom's whole removal from one flat face in r²SCAN+rVV10 put 28 of 38 like pairs (74%) in the measured order, where the mark was 75% and chance gives 50%. Those cases rest on seven slabs, and no other ligand or sort of surface was tested. With two or more ligands on the atom, one search alone can miss a far lower form. "], "members": [{"member": "1", "note": "[Zr's share of the crystal] + Hhfac → ZrF₃(hfac) + HF.", "r²SCAN+rVV10": 2.51, "HSE06-D3(BJ)": 2.22, "rev-vdW-DF2": 1.91, "RPBE": 0.61, "ωB97M-V": 2.5}, {"member": "2", "note": "[Zr's share of the crystal] + 2 Hhfac → ZrF₂(hfac)₂ + 2 HF.", "r²SCAN+rVV10": 2.17, "HSE06-D3(BJ)": 1.94, "rev-vdW-DF2": 1.68, "RPBE": 0.8, "ωB97M-V": 2.11}, {"member": "3", "note": "[Zr's share of the crystal] + 3 Hhfac → ZrF(hfac)₃ + 3 HF. Its own record lists a doubt.", "r²SCAN+rVV10": 2.08, "HSE06-D3(BJ)": 1.91, "rev-vdW-DF2": 1.7, "RPBE": 1.27, "ωB97M-V": 1.98}, {"member": "4", "note": "[Zr's share of the crystal] + 4 Hhfac → Zr(hfac)₄ + 4 HF. Its own record lists a doubt.", "r²SCAN+rVV10": 1.99, "HSE06-D3(BJ)": 1.88, "rev-vdW-DF2": 1.69, "RPBE": 1.78, "ωB97M-V": 1.83}], "agreement": {"margin": 0.03, "all methods but RPBE": {"on_each_member's_sign": {"agree": 4, "disagree": 0}, "on_each_pair's_order": {"agree": 3, "disagree": 0, "too_close_to_tell": 3}}, "all methods": {"on_each_member's_sign": {"agree": 4, "disagree": 0}, "on_each_pair's_order": {"agree": 0, "disagree": 6}}, "HSE06-D3(BJ) against r²SCAN+rVV10": {"on_each_member's_sign": {"agree": 4, "disagree": 0}, "on_each_pair's_order": {"agree": 4, "disagree": 0, "too_close_to_tell": 2}, "mean_difference": -0.2, "mean_absolute_difference_as_percent_of_the_mean_size": 9.1, "mean_absolute_difference_in_changes_between_members_as_percent_of_their_mean_size": 36.4}, "rev-vdW-DF2 against r²SCAN+rVV10": {"on_each_member's_sign": {"agree": 4, "disagree": 0}, "on_each_pair's_order": {"agree": 3, "disagree": 0, "too_close_to_tell": 3}, "mean_difference": -0.443, "mean_absolute_difference_as_percent_of_the_mean_size": 20.2, "mean_absolute_difference_in_changes_between_members_as_percent_of_their_mean_size": 61.2}, "ωB97M-V against r²SCAN+rVV10": {"on_each_member's_sign": {"agree": 4, "disagree": 0}, "on_each_pair's_order": {"agree": 6, "disagree": 0}, "mean_difference": -0.0825, "mean_absolute_difference_as_percent_of_the_mean_size": 3.8, "mean_absolute_difference_in_changes_between_members_as_percent_of_their_mean_size": 29.7}, "RPBE against r²SCAN+rVV10": {"on_each_member's_sign": {"agree": 4, "disagree": 0}, "on_each_pair's_order": {"agree": 0, "disagree": 6}, "mean_difference": -1.07, "mean_absolute_difference_as_percent_of_the_mean_size": 49.0, "mean_absolute_difference_in_changes_between_members_as_percent_of_their_mean_size": 341.2}}}]}